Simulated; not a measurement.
{"formula": "PbTe", "space_group": "Fm-3m", "property": "the elastic constants, and the bulk, shear and Young's moduli, in a hybrid", "method": {"name": "small strains in a hybrid, starting from the crystal as relaxed in r²SCAN0", "program": "dft", "run_in": "r²SCAN0", "as_run": ["The DFT code strained the relaxed crystal in r²SCAN0. Its stresses are corrected for a coarse k-mesh by runs of r²SCAN."], "in_general": "The crystal is strained slightly along each independent direction, in the hybrid that relaxed it and its own magnetic order. Each cell's atoms are relaxed on a coarse k-mesh, and r²SCAN's change of stress on a fine one corrects for that, except in a magnetic or correlated insulator, or where a strain nearly closes r²SCAN's gap. The moduli are Hill's means at 0 K. The DFT code relaxes the crystal and each strained cell's atoms, and gives the stresses. Our own scripts combine them and fit the constants."}, "notes": ["The DFT code strained the relaxed crystal in r²SCAN0. Its stresses are corrected for a coarse k-mesh by runs of r²SCAN."], "caution": "Some of these results are doubtful; see the notes after them.", "structure": {"cell": {"a": 6.511}, "sites": [["Pb", "4a", 0, 0, 0], ["Te", "4b", 0.5, 0.5, 0.5]], "relaxed_in": "r²SCAN0", "starting_structure": "a measured one from the Crystallography Open Database"}, "values": {"bulk_modulus_in_GPa": 44, "shear_modulus_in_GPa": 28, "Young's_modulus_in_GPa": 69}, "notes_on_the_results": {"notes": ["Elastic constants in GPa (atoms relaxed under strains of about 1%): C₁₁ = 119, C₁₂ = 6.4, C₄₄ = 16.5.", "A polycrystal, by Hill's mean: bulk modulus 44.0 GPa, shear modulus 27.7 GPa, Young's modulus 68.6 GPa, Poisson's ratio 0.24. The crystal is so anisotropic that the mean is only a rough guide, since Reuss's and Voigt's bounds put the shear modulus between 23.0 and 32.4 GPa.", "Held at the hybrid's lattice and not its own, and with its atoms relaxed, r²SCAN gives a bulk modulus of 44.3 GPa and a shear modulus of 27.0 GPa."]}, "run_times": {"this_calculation": ["r²SCAN relaxation in a fixed cell for the elastic constants, 3 runs (2 atoms, 7×7×7 k-mesh, 1 step): 2 to 4 s each on 4 vCPUs (AMD EPYC), summing to 9 s.", "r²SCAN0 relaxation in a fixed cell for the elastic constants, 2 runs (2 atoms, 4×4×4 k-mesh, 1 step): 9 s each on 16 vCPUs (AMD EPYC).", "r²SCAN single point for the elastic constants, 4 runs (2 atoms): from 1 s (4×4×4 k-mesh) to 2 s (7×7×7 k-mesh) on 4 vCPUs (AMD EPYC), summing to 6 s.", "Together these used 5.8 vCPU-minutes."]}}